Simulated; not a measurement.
{"formula": "Mg3Si6As8", "space_group": "P4_332", "property": "effective masses", "method": {"name": "r²SCAN without spin–orbit coupling or phonons, as the bare bands' conductivity masses, averaged over each edge's carriers at 300 K", "program": "The DFT code and BoltzTraP2 26.3.1", "known_error": "We have no test on bands as narrow as its holes', whose masses depend strongly on the functional, and whose real carriers often hop as small polarons, while in our tests the electrons' masses of 12 semiconductors were 8% off HSE06's."}, "notes": ["The distance to the next band is the least at one k-point, among the states within 0.1 eV of the edge.", "Coordinates of k are in the reciprocal axes of the conventional cell.", "The remaining notes are on the crystal's structure and ground state.", "The gap in r²SCAN is typically 20 to 30% too narrow, by our tests."], "structure": {"cell": {"a": 11.657}, "sites": [["Mg", "4a", 0.125, 0.125, 0.125], ["Mg", "8c", 0.4893, 0.4893, 0.4893], ["Si", "24e", 0.051, 0.3208, 0.4184], ["As", "8c", 0.3554, 0.3554, 0.3554], ["As", "24e", 0.111, 0.1345, 0.3721]], "relaxed_in": "r²SCAN", "starting_structure": "a calculated one from the Open Quantum Materials Database"}, "values": {"electron_mass_mₑ": 0.72, "electron_density_of_states_mass_mₑ": 2.9, "effective_density_of_conduction_states_at_300_K_per_cm3": 1.2e+20, "conduction_bottom_at": "R", "distance_to_the_next_conduction_band_eV": 0.0, "hole_mass_mₑ": 4.1, "hole_density_of_states_mass_mₑ": 7.2, "effective_density_of_valence_states_at_300_K_per_cm3": 4.9e+20, "valence_top_at": "near k = (0.42, 0.42, 0.41)", "distance_to_the_next_valence_band_eV": 0.0}, "ground_state": {"method": "r²SCAN", "program": "dft", "energy_above_hull_meV_per_atom": 0, "magnetic_order": "none"}, "notes_on_the_results": {"notes": ["The conduction band comes within 0.02 eV of its bottom at a point near k = (0.42, 0.42, 0.41) too.", "Four bands meet at the conduction bottom, to within 5 meV.", "Two bands meet at the valence top, to within 5 meV."]}, "run_times": {"this_property": ["r²SCAN single point with band energies, 7 runs (68 atoms, 2×2×2 k-mesh): from 14 s (bands at 2 k-points) to 35 min (bands at 320 k-points) on 16 vCPUs, summing to 61 min.", "BoltzTraP2, band interpolation and Boltzmann transport (68 atoms, 21 bands, 231 irreducible k-points): 3 s on 4 vCPUs (AMD EPYC).", "Together these used 16 vCPU-hours."]}}